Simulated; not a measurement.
{"formula": "Y3RhPt2In3", "space_group": "P-62m", "property": "electric field gradients and quadrupole couplings", "method": {"name": "r²SCAN", "program": "dft", "known_error": "These runs use's own PAW data, which differ from the ground state's."}, "notes": ["The gradients are for atoms at rest. Vzz is the tensor's principal value of largest size. A coupling is the size of eQVzz/h, for the isotope's tabulated quadrupole moment Q (Stone, IAEA, INDC(NDS)-0833, 2021).", "Spin–orbit coupling is left out, which can move the gradients at and beside Pt and In. In our tests it moved some heavy elements' by next to nothing, and Bi's in Bi₂Se₃ by over half.", "We haven't compared a gradient at Pt with measurement, so the known error doesn't cover it."], "caution": "Some of these results are doubtful; see the notes after them.", "values": {"sites": {"Y": {"Vzz_1e21_V_per_m2": 2.15, "asymmetry": 0.13}, "Rh": {"Vzz_1e21_V_per_m2": 5.4, "asymmetry": 0.0}, "Pt": {"Vzz_1e21_V_per_m2": 34.7, "asymmetry": 0.0, "Vzz_axis": "along c"}, "In": {"Vzz_1e21_V_per_m2": -1.33, "asymmetry": 0.33, "isotope": "115In", "quadrupole_coupling_size_MHz": 24.9, "highest_NQR_line_MHz": 4.11}}}, "structure": {"cell": {"a": 7.611, "c": 3.856}, "sites": [["Y", "3f", 0.4072, 0, 0], ["Rh", "1a", 0, 0, 0], ["Pt", "2d", "1/3", "2/3", 0.5], ["In", "3g", 0.7459, 0, 0.5]], "relaxed_in": "r²SCAN", "starting_structure": "a calculated one from the Open Quantum Materials Database"}, "ground_state": {"method": "r²SCAN", "program": "dft", "energy_above_hull_meV_per_atom": 0, "magnetic_order": "none"}, "notes_on_the_results": {"notes": ["By Löwdin's projections in the DFT code, Pt's d orbitals hold 9.06 electrons, and dxy + dx²−y² − (dxz + dyz)/2 − dz² is −0.02, with z along the axis of Vzz. These counts move charge from anions to cations, so they compare only between sites with like neighbours, and to about 0.03 electron. A positive imbalance makes Vzz more positive, but uneven p orbitals, which aren't counted, often outweigh it.", "The gradient at Pt is what is left of large parts that cancel.", "At Y, Rh and In, a coarser mesh of k-points may change the gradient by up to a quarter, or by 0.04 × 10²¹ V/m² where it is small."]}, "run_times": {"this_property": ["r²SCAN single point with electric field gradients (9 atoms, 2,541 k-points): 1.8 min on 4 vCPUs (Intel Xeon).", "r²SCAN single point with electric field gradients on a coarser k-mesh as a check (9 atoms, 1,377 k-points): 80 s on 4 vCPUs (Intel Xeon).", "r²SCAN single point (9 atoms, 637 k-points): 33 s on 4 vCPUs (AMD EPYC).", "Together these used 15 vCPU-minutes."]}}